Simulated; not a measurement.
{"formula": "Cu3GeSe2S2", "space_group": "C2", "property": "Bader charges", "method": {"name": "r²SCAN, with Bader's analysis of the density", "program": "our DFT code", "known_error": "In our tests on over 100 crystals, our DFT code's and VASP's mean charges of an element differed by 0.01 e in the median, and by about 0.3 e at most, in perchlorates, where our DFT code's match a calculation with all the electrons."}, "notes": ["A Bader charge is not an oxidation state: in a salt it's usually smaller, and in an alloy it also counts how the atoms share the space.", "Our own script averages the atoms' charges, and gives any maximum of the density on a bond between two like atoms of a non-metal or metalloid to those atoms.", "Electrons between the atoms, as in an electride, count as an atom's unless the density has a maximum there."], "structure": {"cell": {"a": 12.03, "b": 5.366, "c": 5.38, "beta": 116.36}, "sites": [["Cu", "2a", 0, 0, 0], ["Cu", "4c", 0.25, 0.0214, 0.7228], ["Ge", "2b", 0, 0.5313, 0.5], ["Se", "4c", 0.1286, 0.2697, 0.88], ["S", "4c", 0.1237, 0.7695, 0.3757]], "relaxed_in": "r²SCAN", "starting_structure": "a calculated one from the Open Quantum Materials Database"}, "values": {"mean_charges_e": {"Cu": 0.53, "Ge": 1.13, "Se": -0.58, "S": -0.78}, "mean_basin_volumes_Å3": {"Cu": 13.9, "Ge": 14.9, "Se": 26.4, "S": 23.0}}, "ground_state": {"method": "r²SCAN", "program": "our DFT code", "energy_above_hull_meV_per_atom": 4, "magnetic_order": "none"}, "run_times": {"this_property": ["Our DFT code, r²SCAN single point with Bader charges (8 atoms, 567 k-points): 21 s on 16 vCPUs (AMD EPYC)."]}}